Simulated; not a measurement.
{"formula": "Al2GeTe4", "space_group": "I-4", "property": "Bader charges", "method": {"name": "r²SCAN+rVV10, with Bader's analysis of the density", "program": "our DFT code", "known_error": "In our tests on over 100 crystals, our DFT code's and VASP's mean charges of an element differed by 0.01 e in the median, and by about 0.3 e at most, in perchlorates, where our DFT code's match a calculation with all the electrons."}, "notes": ["A Bader charge is not an oxidation state: in a salt it's usually smaller, and in an alloy it also counts how the atoms share the space.", "Our own script averages the atoms' charges, and gives any maximum of the density on a bond between two like atoms of a non-metal or metalloid to those atoms.", "The values leave out spin–orbit coupling.", "The remaining notes are on the crystal's structure and ground state.", "Without spin–orbit coupling, a narrow gap in r²SCAN+rVV10 of a compound of Sb, Te, Hg or Tl can be too wide as well as too narrow."], "values": {"mean_charges_e": {"Al": 1.98, "Ge": 0.48, "Te": -1.11}, "mean_basin_volumes_Å3": {"Al": 8.7, "Ge": 25.6, "Te": 47.4}}, "structure": {"cell": {"a": 6.385, "c": 11.414}, "sites": [["Al", "2a", 0, 0, 0], ["Al", "2c", 0, 0.5, 0.25], ["Ge", "2b", 0, 0, 0.5], ["Te", "8g", 0.2257, 0.2365, 0.8604]], "relaxed_in": "r²SCAN+rVV10", "starting_structure": "a calculated one from the Open Quantum Materials Database"}, "ground_state": {"method": "r²SCAN+rVV10", "program": "our DFT code", "energy_above_hull_meV_per_atom": 98, "magnetic_order": "none"}, "run_times": {"this_property": ["Our DFT code, r²SCAN+rVV10 single point with Bader charges (7 atoms, 200 k-points): 31 s on 4 vCPUs (AMD EPYC)."]}}